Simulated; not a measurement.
{"formula": "InAlSb2", "space_group": "I-42d", "property": "point defect", "of": {"defect": "In on Al's site"}, "method": {"name": "DD-RSH-CAM supercell at one k-point, with the atoms held where r²SCAN+rVV10 left them after a search in PBEsol, and corrected for its size", "program": "VASP 6.6.1, with our DFT code for the band gap and the permittivities, and pydefect 0.10.1 for the correction", "known_error": "This sort of defect wasn't checked systematically, but donors' levels deeper than 0.1 eV were 0.4 eV from measured ones on average, and anion vacancies' 0.2 eV."}, "notes": ["Charges from +2 to −4 were calculated, in a supercell of 48 atoms whose images lie 11.8 Å apart. There, at one mean-value k-point, away from Γ, VASP relaxed 21 defect structures with PBEsol, and then, with r²SCAN+rVV10, the best at each charge that the defect held. A relaxation stops, often at its first step in the second functional, once it is predicted to gain under 4 meV more in the first or 8 meV in the second, and that gain is counted. One that runs out of steps may have up to 50 meV left. The size correction (after Kumagai and Oba) uses a static permittivity of 13.6 to 13.8 by axis.", "An electron that might trap itself beside it wasn't sought. Only the nearest neighbours are listed, so longer bonds may be left out.", "The remaining notes are on the crystal's structure and ground state.", "Without spin–orbit coupling, a narrow gap in r²SCAN+rVV10 of a compound of Sb, Te, Hg or Tl can be too wide as well as too narrow.", "With spin–orbit coupling a gap in r²SCAN+rVV10 is usually too narrow, so it needn't be nearer the real one than the gap without."], "values": {"host_band_gap_eV": 1.42, "stable_charges": [0], "transition_levels": []}, "structure": {"cell": {"a": 6.335, "c": 12.634}, "sites": [["In", "4a", 0, 0, 0], ["Al", "4b", 0, 0, 0.5], ["Sb", "8d", 0.271, 0.25, 0.125]], "relaxed_in": "r²SCAN+rVV10", "starting_structure": "a calculated one from the Alexandria database"}, "ground_state": {"method": "r²SCAN+rVV10", "program": "our DFT code", "energy_above_hull_meV_per_atom": 0, "magnetic_order": "none"}, "notes_on_the_results": {"notes": ["VASP then ran DD-RSH-CAM on one of the defect's structures and on the perfect cell, with the atoms held. Those are the states that were stable in r²SCAN or might become so, and the hybrid hasn't tested any other charge. The valence-band top is the perfect cell's highest level, moved by r²SCAN's step from its k-point to the true top, and the gap of 1.4 eV is DD-RSH-CAM's by our DFT code. These values leave out spin–orbit coupling, which narrows the ground state's gap by 0.20 eV. DD-RSH-CAM's share of exact exchange falls from 100% at short range to 8% at long range, which is the inverse of the crystal's electronic permittivity, and is half way between at 0.4 Å.", "The defect is neutral at every Fermi level, with no level found in the gap. No positive state was found to be stable in the gap. No negative state was found to be stable in the gap.", "Counting from the valence-band top, the study from r²SCAN+rVV10's energies, in HSE06's gap of 1.3 eV, has no level in the gap.", "At a charge of 0, it has 4 Sb at 2.79 Å, where Al had 4 Sb at 2.67 Å."]}, "run_times": {"this_property": ["Our DFT code, r²SCAN DFPT permittivity and Born charges with their ground state (8 atoms, 5×5×5 k-mesh, further k-points of its own for the field's response): 32 s on 16 vCPUs (AMD EPYC).", "Our DFT code, RPA@r²SCAN dielectric matrix at one q-point with its ground state (8 atoms, 4 k-points, 1,058 empty bands, 150 eV screening cutoff): 20 s on 16 vCPUs (AMD EPYC).", "Our DFT code, DD-RSH-CAM single point (8 atoms, 75 k-points): 44 s on 16 vCPUs (AMD EPYC).", "Our DFT code, DD-RSH-CAM's screened stand-in single point with band energies (8 atoms, 75 k-points, bands at 2 k-points): 54 s on 16 vCPUs (AMD EPYC).", "Our DFT code, r²SCAN single point, 2 runs (8 atoms): 6 s (36 k-points) and 11 s (147 k-points) on 4 vCPUs (AMD EPYC).", "Our DFT code, r²SCAN single point with band energies, 3 runs (8 atoms): from 6 s (36 k-points, bands at 7 k-points) to 11 s (36 k-points, bands at 39 k-points) on 4 vCPUs (AMD EPYC), summing to 26 s.", "Our DFT code, HSE06 single point with band energies (8 atoms, 75 k-points, bands at 2 k-points): 57 s on 16 vCPUs (AMD EPYC).", "Our DFT code, r²SCAN DFPT Γ-point phonons, permittivity and Born charges with their ground state (8 atoms, 5×5×5 k-mesh, further k-points of its own for the field's response): 41 s on 16 vCPUs (AMD EPYC).", "pydefect, finite-size charge corrections, 22 runs: 2 to 3 s each on 4 vCPUs (AMD EPYC), summing to 56 s.", "Its runs, timed or not, include those on the perfect crystal, and the semilocal search for the defect's structures."]}}